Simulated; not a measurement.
{"reaction": "[WO₂(C₂H₄NO₂)(C₂H₅NO₂)(OH)] ⇌ [WO₃(C₂H₄NO₂)(C₂H₅NO₂)]⁻ + H⁺", "what": "Loss of a proton from W(VI) with 2 × glycinate, at a net charge of 0", "ligand": {"name": "glycinate", "as_a_neutral_molecule": "C₂H₅NO₂", "SMILES_without_its_movable_protons,_and_with_its_donors_numbered": "[NH2:1]CC([O-:2])=[O:3]"}, "about": "An equilibrium in water at 25 °C and infinite dilution, of the sort that decides what wet etches, cleans and polishes dissolve and keep in solution. A complex here has one central atom, and is given in its lowest form found, with whatever number of bound waters that has. Ions and ligands are crossed to fill series, so many of these species would really precipitate, polymerise or react further, or form too slowly to be seen, and none of that is considered.", "series": ["Loss of a proton from M(VI) with 2 × glycinate, at a net charge of 0", "Loss of a proton from W(VI) with 2 × L, at a net charge of 0", "Loss of a proton from W(VI) with n × glycinate, at a net charge of 0", "Loss of a proton from W(VI) with 2 × glycinate, at a net charge of q"], "method": {"solvent": "There are two models of the water, both inside a continuum. The fuller one gives each solute 12 explicit outer waters, beyond any that are bound to its centre. The other has no outer waters. The continuum has no hydrogen bonds, and hydrates small or highly charged ions too weakly, so without outer waters a reaction that neutralises charge is often too favourable by many powers of ten.", "structures": "The learned potential OrbMol-v2, with a cheap continuum and corrections from DFT, searched the number of bound waters, the donors, the protons' places, the shape and the conformation. The lowest forms were then relaxed in B3LYP-D4 by PySCF, in C-PCM water with SMD's radii, with def2-SVP on H to F, def2-TZVP on heavier atoms (less the main groups' f functions), and diffuse functions on N, chalcogens and halogens. They were ranked by their free energy in ωB97M-V, the main method, less 8 kJ/mol for each bound water, which is our estimate of its gain from outer waters. The lowest was given outer waters, as were any close second and any likely form with one or two more bound waters, which may last only among outer ones. The lowest of those was then taken, by that method and the potential's vibrations, or by DFT's own where those were in doubt. It's used in every method. The model with no outer waters uses the form from which that cluster was begun, which needn't be its own lowest. Except under its clusters, a species is described below as it is with no outer waters.", "outer_waters": "The learned potential searched about 250 arrangements of the outer waters on that form, and B3LYP-D4 relaxed the whole of the likeliest cluster in which the solute keeps its protons and ligands. Its vibrations are from one-sided differences of DFT's forces, less the potential's estimate of their anharmonic error. A solute X has the chemical potential of X(H₂O)₁₂, less that of (H₂O)₁₂ at a twelfth of the liquid's concentration. One minimum so stands for the liquid's many arrangements. Bound waters may come off as it relaxes, which leaves more than 12 outer ones, and those further ones are subtracted at water's own chemical potential. The solute's conformation isn't searched again among the waters, so it may keep an inner hydrogen bond that they would really open. A free ligand, or an ion with only water's ligands, usually has the mean of two or three independent searches. Any CCSD(T) value with outer waters is ωB97M-V's, plus what CCSD(T) changes in the reaction without them, in which each proton is for this counted as H₃O⁺ less H₂O. There is none if a species has another form among the waters.", "free_energies": "All methods share the terms for nuclear motion: a rigid rotor with B3LYP-D4's unscaled harmonic vibrations, from differences of its forces, with Grimme's free-rotor entropy for modes under about 100 cm⁻¹. Small imaginary wavenumbers, which waters' nearly free turns often give, count as real. The terms include the spin's multiplicity and the symmetry number, which for a complex and its clusters is that of its donors on the nearest ideal polyhedron, halved if it's chiral and its ligand isn't. A linear complex has the whole molecule's, if that is larger. Other forms, conformers and orbital degeneracy aren't counted. Solutes are at 1 mol/L, and water is the pure liquid.", "stand_ins": "So it searched again, with a closed-shell element standing in for the centre, for the outer waters of [WO₂(C₂H₄NO₂)(C₂H₅NO₂)(OH)], and for the forms and outer waters of [WO₃(C₂H₄NO₂)(C₂H₅NO₂)]⁻. DFT relaxed both results with the real element, and the second was taken if it was clearly lower or a new form.", "energies": "Final energies are single points by PySCF, in the def2-TZVPD basis with density fitting, in SMD's continuum of water at 25 °C, with SMD18's radii for Br and I and at least 2 Å for each metal. Elements past Kr have def2's scalar-relativistic core potentials, and there is no other relativity, no spin–orbit coupling and no counterpoise correction. The second continuum is C-PCM, with 1.2 times the van der Waals radii (1.32 Å for H, and at least 2.4 Å for metals) and no surface tensions. The values in a vacuum are on the same structures. There most ions with two or more negative charges don't bind their last electrons, which only the basis holds in. CCSD(T) is a composite estimate of its basis limit in a vacuum, with ωB97M-V's solvation energy added: Hartree–Fock in quadruple zeta, MP2's correlation extrapolated from triple and quadruple zeta (both by PySCF), and Psi4's DLPNO-CCSD(T) less its local MP2 in triple zeta, with its normal cut-offs, but for a tight one on pairs and looser ones on triples. The bases are jun-cc-pV(n+d)Z for H, B to F and Al to Cl, cc-pwCVnZ for the d block, and aug-cc-pwCVnZ less its highest diffuse shell for the heavier p block, with core potentials from Cu on. The d block's outer cores and the heavier p block's d shells are correlated, and other cores are frozen. On 14 small reactions of ours, the local approximation was 0.014 eV (0.6% of their mean size) from canonical CCSD(T) on average, and at most 0.04 eV (3%), and bound every complex a little too weakly. The local approximation can err more for a metal's oxo ions than for other species. On seven such reactions it was within 0.04 eV of canonical CCSD(T) for four, and off by 1.0, 2.2 and 2.3 powers of ten for the rest, the last being for HMnO₄'s pKa with no outer waters, which it puts at −2.0 against the canonical −4.3 (about 50% off).", "water": "With outer waters, a water molecule's chemical potential is the step from (H₂O)₁₂ to (H₂O)₁₃, by the means of about 16 searches of each. Without them, it's that of one molecule in the continuum, at 55.34 mol/L.", "protons": "With outer waters, the proton's chemical potential is calculated, as the step from (H₂O)₁₂ to H⁺(H₂O)₁₂. Without them it isn't calculated: its hydration free energy is −1112.5 kJ/mol, which Tissandier and colleagues derived from measurements (as given by Kelly, Cramer and Truhlar, J. Phys. Chem. B 111, 408).", "properties": "Charges, spins and Wiberg's bond orders are of ωB97M-V's orbitals in SMD, in intrinsic atomic orbitals that are built on the free atoms' Hartree–Fock orbitals. The frontier levels are that calculation's too, where the lowest empty one is often a diffuse state, and the dipole is about the centre of mass.", "tests": "Of 464 species that were searched again with twice the starts, 13 came out over 14 kJ/mol lower with outer waters, which is 2.5 powers of ten in a constant, and 13 as much higher. The largest fall was 25 kJ/mol. Of 925 searches of outer waters on ions that had several, 1 ended over 25 kJ/mol above their middle one, or the lower of two. Such a stray is left out, but wouldn't be noticed in a complex with a ligand, which nearly always has only one. In 189 reactions with no outer waters, ωB97M-V/def2-QZVPPD was 2.9 kJ/mol from the main method on average (4.2% of their free energies' mean size). In 189 reactions with no outer waters, ωB97M-V by Psi4 was 0.9 kJ/mol from the main method on average (1.3% of their free energies' mean size).", "runs": "The runs below include those on rival forms, whose warnings needn't apply to the forms that are used."}, "results": [{"model": "with 12 outer waters", "equation": "[WO₂(C₂H₄NO₂)(C₂H₅NO₂)(OH)] ⇌ [WO₃(C₂H₄NO₂)(C₂H₅NO₂)]⁻ + H⁺", "known_error": "Against 183 pKa values of complexes and oxoacids that were measured, or follow from measured constants, ωB97M-V's values with 12 outer waters were 1.6 powers of ten off on average (26% of their mean size), with a mean error of −0.3. The other methods' average misses were: PBE0-D3(BJ) 2.2, r²SCAN-D4 2.6, CCSD(T) 2.1 (on 81). Between like-charged cases that differ only in the ion or the ligand, the 1548 changes were off by 55% of their measured mean size, and 90% of the 1221 of a power of ten or more had the right sign. Within one oxidation state, the 563 changes were off by 80% of their measured mean size, and 85% of the 362 of a power of ten or more had the right sign. The check of ωB97M-V, whose marks were 2 powers of ten, 50% and 85%, was missed. For the 50 with this case's charges, the mean error was −1.0, with a standard deviation of 2.2. For the 2 with this ion, the mean error was +1.5. Too few have this ligand to give an error for those.", "scatter": "Independent searches of one solute's outer waters scatter by about 6 kJ/mol, which here is a standard deviation of about 1.4 in the value.", "pKa": {"ωB97M-V": 0.2, "PBE0-D3(BJ)": 0.1, "r²SCAN-D4": -1.3, "CCSD(T)": 1.3}, "agreement": "The 4 methods differ in sign, and span 2.6. They share the structures and the model of the water, whose errors aren't in that spread."}, {"model": "with no outer waters", "equation": "[WO₂(C₂H₄NO₂)(C₂H₅NO₂)(OH)] ⇌ [WO₃(C₂H₄NO₂)(C₂H₅NO₂)]⁻ + H⁺", "known_error": "Against 184 pKa values of complexes and oxoacids that were measured, or follow from measured constants, ωB97M-V's values with no outer waters were 3.7 powers of ten off on average (61% of their mean size), with a mean error of −1.6. The other methods' average misses were: PBE0-D3(BJ) 3.7, r²SCAN-D4 3.6, LC-ωPBE-D3(BJ) 3.8, CCSD(T) 4.3 (on 98). Between like-charged cases that differ only in the ion or the ligand, the 1583 changes were off by 91% of their measured mean size, and 87% of the 1256 of a power of ten or more had the right sign. Within one oxidation state, the 564 changes were off by 118% of their measured mean size, and 85% of the 363 of a power of ten or more had the right sign. The check of ωB97M-V, whose marks were 2 powers of ten, 50% and 85%, was missed. For the 51 with this case's charges, the mean error was −1.4, with a standard deviation of 3.9. For the 2 with this ion, the mean error was +1.0. Too few have this ligand to give an error for those.", "pKa": {"ωB97M-V": 4.4, "PBE0-D3(BJ)": 6.1, "r²SCAN-D4": 4.9, "LC-ωPBE-D3(BJ)": 7.2, "CCSD(T)": 7.1}, "agreement": "The 5 methods agree in sign, and span 2.8, or 64% of ωB97M-V's value. They share the structures and the model of the water, whose errors aren't in that spread.", "in_another_continuum": {"ωB97M-V in C-PCM": 5.3}}], "free_energy's_parts_kJ_per_mol": {"ωB97M-V energy in a vacuum": 1277.7, "ωB97M-V SMD solvation": -92.2, "the protons' cited hydration": -1112.5, "B3LYP-D4 nuclear motion, with spin and symmetry": -47.8, "total with no outer waters": 25.2, "ωB97M-V change to the model with outer waters": -23.9, "total with 12 outer waters": 1.2}, "species": [{"species": "[WO₂(C₂H₄NO₂)(C₂H₅NO₂)(OH)]", "spin": "singlet", "coordination_number": 6, "shape": "distorted octahedral", "opposite_each_other": ["O and amine N of C₂H₄NO₂", "O and carboxyl O of C₂H₅NO₂", "OH and carboxyl O of C₂H₄NO₂"], "bonds_to_the_centre": [{"donor": "carboxyl O of C₂H₄NO₂", "B3LYP-D4_lengths_Å": [2.048], "ωB97M-V_bond_orders": [0.51]}, {"donor": "carboxyl O of C₂H₅NO₂", "B3LYP-D4_lengths_Å": [2.208], "ωB97M-V_bond_orders": [0.29]}, {"donor": "amine N of C₂H₄NO₂", "B3LYP-D4_lengths_Å": [2.358], "ωB97M-V_bond_orders": [0.28]}, {"donor": "O", "B3LYP-D4_lengths_Å": [1.739, 1.745], "ωB97M-V_bond_orders": [1.67, 1.62]}, {"donor": "OH", "B3LYP-D4_lengths_Å": [1.923], "ωB97M-V_bond_orders": [0.81]}], "ωB97M-V_charges_e": {"W": 2.03, "C₂H₄NO₂": -0.41, "C₂H₅NO₂": 0.24, "OH": -0.41, "O, on average": -0.73}, "the_ligands'_movable_protons_are_on": {"amine N": 1}, "most_positive_proton": {"on": "O", "ωB97M-V_charge_e": 0.411, "B3LYP-D4_bond_length_Å": 0.971}, "ωB97M-V_levels_eV": {"highest filled": -10.295, "lowest empty": 0.557}, "ωB97M-V_dipole_D": 29.92, "ωB97M-V_SMD_solvation_energy_kJ_per_mol": -358.4, "CCSD_T1_diagnostic": 0.0199, "B3LYP-D4_zero_point_energy_kJ_per_mol": 455.5, "symmetry_number": 0.5, "searched": {"relaxations by the learned potential": 264, "constitutions ranked by DFT": 31, "forms that DFT began to relax": 9}, "other_forms": [{"form": "[WO₂(C₂H₄NO₂)₂]", "spin": "singlet", "shape": "octahedral", "donors": {"amine N of C₂H₄NO₂": 2, "carboxyl O of C₂H₄NO₂": 2, "O": 2}, "free_energy_above_it_with_no_outer_waters_kJ_per_mol": {"ωB97M-V": 10.4, "PBE0-D3(BJ)": 6.3, "r²SCAN-D4": 15.7, "LC-ωPBE-D3(BJ)": 7.3}}, {"form": "[WO₂(C₂H₄NO₂)(C₂H₅NO₂)(OH)(H₂O)]", "spin": "singlet", "shape": "octahedral", "donors": {"carboxyl O of C₂H₄NO₂": 1, "carboxyl O of C₂H₅NO₂": 1, "OH": 1, "O": 2, "H₂O": 1}, "the_ligands'_movable_protons_are_on": {"amine N": 1}, "free_energy_above_it_with_no_outer_waters_kJ_per_mol": {"ωB97M-V": 36.1, "PBE0-D3(BJ)": 31.8, "r²SCAN-D4": 23.9, "LC-ωPBE-D3(BJ)": 43.0}}], "B3LYP-D4_harmonic_wavenumbers_cm⁻¹": "40 50 56 68 78 119 126 151 167 171 190 206 226 254 271 281 297 325 355 359 434 512 528 583 592 605 617 670 722 754 878 892 900 927 938 955 1032 1078 1084 1099 1101 1168 1313 1320 1331 1356 1362 1396 1423 1443 1491 1576 1585 1587 1664 1704 3086 3107 3143 3174 3414 3491 3496 3498 3562 3776", "B3LYP-D4_atoms_Å": "W 0.000 0.000 0.000; N 1.359 0.528 -1.853; C 1.774 1.937 -1.848; C 1.577 2.542 -0.467; O 0.850 1.829 0.355; O 2.044 3.632 -0.162; H 2.175 -0.087 -1.825; H 0.853 0.302 -2.712; H 2.823 2.066 -2.150; H 1.152 2.518 -2.544; N -1.846 2.122 -3.765; C -2.334 2.912 -2.604; C -1.869 2.324 -1.275; O -1.231 1.215 -1.371; O -2.132 2.941 -0.240; H -2.171 1.146 -3.721; H -0.818 2.094 -3.800; H -3.432 2.931 -2.637; H -1.960 3.939 -2.705; O -0.714 -1.385 -1.126; O -1.157 0.177 1.295; O 1.295 -0.949 0.667; H -2.178 2.525 -4.652; H -1.490 -1.150 -1.661", "its_clusters_with_outer_waters": [{"hydrogen_bonds_given_to_the_outer_waters": 5, "hydrogen_bonds_taken_from_them": 6, "ωB97M-V_charge_on_them_e": -0.01, "B3LYP-D4_bonds_to_the_centre_Å": {"carboxyl O of C₂H₄NO₂": [2.058], "carboxyl O of C₂H₅NO₂": [2.182], "amine N of C₂H₄NO₂": [2.319], "O": [1.747, 1.751], "OH": [1.912]}, "ωB97M-V_chemical_potential_less_that_with_no_outer_waters_kJ_per_mol": -2.6}], "the_first_cluster's_B3LYP-D4_atoms_Å": "W 0.000 0.000 0.000; N 1.555 0.504 -1.645; C 2.232 1.783 -1.399; C 2.087 2.187 0.058; O 1.193 1.510 0.729; O 2.744 3.096 0.553; H 2.255 -0.254 -1.704; H 1.072 0.526 -2.550; H 3.300 1.744 -1.658; H 1.771 2.580 -2.002; N -2.648 1.994 -3.076; C -2.482 3.084 -2.085; C -1.536 2.691 -0.956; O -0.859 1.632 -1.165; O -1.468 3.412 0.052; H -3.094 1.148 -2.650; H -1.745 1.655 -3.465; H -3.465 3.340 -1.670; H -2.078 3.970 -2.594; O -0.917 -1.015 -1.336; O -1.219 0.269 1.222; O 1.009 -1.284 0.631; H -3.234 2.304 -3.859; H -1.866 -0.721 -1.530; O -0.425 0.363 -3.971; H -0.668 -0.364 -3.369; H -0.378 -0.039 -4.851; O 4.063 -4.580 1.451; H 4.551 -5.022 0.740; H 3.178 -5.026 1.469; O -4.159 -2.983 -1.949; H -3.267 -3.333 -1.714; H -4.342 -3.329 -2.836; O -3.979 0.526 0.733; H -4.363 1.436 0.726; H -3.045 0.612 1.013; O -1.563 -3.661 -1.166; H -1.087 -4.199 -1.818; H -1.221 -2.741 -1.287; O -0.245 -3.731 1.323; H 0.234 -2.885 1.197; H -0.755 -3.826 0.489; O 1.583 -5.729 1.590; H 1.424 -6.360 0.872; H 0.903 -5.016 1.463; O 3.796 -1.422 -1.863; H 3.831 -1.669 -0.904; H 3.546 -2.238 -2.321; O -3.503 5.049 0.775; H -2.719 4.538 0.453; H -3.652 5.735 0.107; O -5.276 2.962 0.664; H -4.683 3.755 0.682; H -5.751 3.025 -0.179; O -3.426 -0.347 -1.743; H -3.716 -0.050 -0.837; H -3.815 -1.244 -1.886; O 3.708 -1.911 0.816; H 2.742 -1.741 0.853; H 3.817 -2.865 1.044"}, {"species": "[WO₃(C₂H₄NO₂)(C₂H₅NO₂)]⁻", "spin": "singlet", "coordination_number": 6, "shape": "distorted octahedral", "opposite_each_other": ["O and amine N of C₂H₄NO₂", "O and carboxyl O of C₂H₄NO₂", "O and carboxyl O of C₂H₅NO₂"], "bonds_to_the_centre": [{"donor": "carboxyl O of C₂H₄NO₂", "B3LYP-D4_lengths_Å": [2.152], "ωB97M-V_bond_orders": [0.37]}, {"donor": "carboxyl O of C₂H₅NO₂", "B3LYP-D4_lengths_Å": [2.299], "ωB97M-V_bond_orders": [0.23]}, {"donor": "amine N of C₂H₄NO₂", "B3LYP-D4_lengths_Å": [2.337], "ωB97M-V_bond_orders": [0.29]}, {"donor": "O", "B3LYP-D4_lengths_Å": [1.76, 1.77, 1.794], "ωB97M-V_bond_orders": [1.53, 1.47, 1.32]}], "ωB97M-V_charges_e": {"W": 1.97, "C₂H₅NO₂": 0.07, "C₂H₄NO₂": -0.5, "O, on average": -0.84}, "the_ligands'_movable_protons_are_on": {"amine N": 1}, "most_positive_proton": {"on": "N", "ωB97M-V_charge_e": 0.378, "B3LYP-D4_bond_length_Å": 1.027}, "ωB97M-V_levels_eV": {"highest filled": -9.907, "lowest empty": 0.878}, "ωB97M-V_dipole_D": 22.22, "ωB97M-V_SMD_solvation_energy_kJ_per_mol": -450.6, "CCSD_T1_diagnostic": 0.0202, "B3LYP-D4_zero_point_energy_kJ_per_mol": 424.7, "symmetry_number": 0.5, "searched": {"relaxations by the learned potential": 1056, "constitutions ranked by DFT": 119, "forms that DFT began to relax": 29}, "other_forms": [{"form": "[WO₂(C₂H₄NO₂)(C₂H₅NO₂)(OH)₂]⁻", "spin": "singlet", "shape": "octahedral", "donors": {"amine N of C₂H₄NO₂": 1, "carboxyl O of C₂H₅NO₂": 1, "OH": 2, "O": 2}, "the_ligands'_movable_protons_are_on": {"amine N": 1}, "free_energy_above_it_with_no_outer_waters_kJ_per_mol": {"ωB97M-V": 16.1, "PBE0-D3(BJ)": 20.0, "r²SCAN-D4": 15.1, "LC-ωPBE-D3(BJ)": 20.2}}, {"form": "[WO₂(C₂H₄NO₂)₂(OH)]⁻", "spin": "singlet", "shape": "octahedral", "donors": {"amine N of C₂H₄NO₂": 2, "carboxyl O of C₂H₄NO₂": 1, "O": 2, "OH": 1}, "free_energy_above_it_with_no_outer_waters_kJ_per_mol": {"ωB97M-V": 15.1, "PBE0-D3(BJ)": 11.6, "r²SCAN-D4": 17.7, "LC-ωPBE-D3(BJ)": 12.0}}], "B3LYP-D4_harmonic_wavenumbers_cm⁻¹": "16 39 49 76 105 131 136 146 174 199 220 259 261 268 289 320 334 378 392 431 503 524 575 590 594 686 720 770 824 898 914 919 933 940 1045 1082 1083 1115 1129 1162 1317 1326 1342 1354 1379 1407 1425 1444 1525 1580 1596 1609 1636 1659 2674 3082 3095 3140 3168 3453 3492 3513 3562", "B3LYP-D4_atoms_Å": "W 0.000 0.000 0.000; N -2.518 -2.213 -1.649; C -3.269 -2.012 -0.386; C -2.372 -2.108 0.850; O -1.124 -1.881 0.694; O -2.914 -2.389 1.930; H -2.132 -3.163 -1.709; H -1.704 -1.522 -1.727; H -4.081 -2.747 -0.326; H -3.709 -1.004 -0.411; N 1.510 -1.782 -0.079; C 1.892 -2.306 1.241; C 1.506 -1.331 2.344; O 0.752 -0.347 1.986; O 1.894 -1.512 3.504; H 2.333 -1.443 -0.582; H 1.103 -2.519 -0.658; H 1.360 -3.248 1.438; H 2.970 -2.513 1.306; O 1.270 1.179 -0.306; O -1.358 0.938 0.637; O -0.490 -0.471 -1.660; H -3.131 -2.082 -2.462", "forms_compared_with_outer_waters": {"about": "Each is from its own search, and as DFT left it. Their free energies are by ωB97M-V and the learned potential's vibrations, and are unsure by about 10 kJ/mol. ", "forms": [{"form": "[WO₃(C₂H₄NO₂)(C₂H₅NO₂)]⁻", "spin": "singlet", "shape": "octahedral", "donors": {"carboxyl O of C₂H₅NO₂": 1, "amine N of C₂H₄NO₂": 1, "carboxyl O of C₂H₄NO₂": 1, "O": 3}, "the_ligands'_movable_protons_are_on": {"amine N": 1}, "free_energy_kJ_per_mol": 0}, {"form": "[WO₂(C₂H₄NO₂)(C₂H₅NO₂)(OH)₂]⁻", "spin": "singlet", "shape": "octahedral", "donors": {"amine N of C₂H₄NO₂": 1, "carboxyl O of C₂H₅NO₂": 1, "OH": 2, "O": 2}, "the_ligands'_movable_protons_are_on": {"amine N": 1}, "free_energy_kJ_per_mol": 13}]}, "its_clusters_with_outer_waters": [{"hydrogen_bonds_given_to_the_outer_waters": 3, "hydrogen_bonds_taken_from_them": 9, "ωB97M-V_charge_on_them_e": -0.36, "B3LYP-D4_bonds_to_the_centre_Å": {"carboxyl O of C₂H₄NO₂": [2.117], "carboxyl O of C₂H₅NO₂": [2.279], "amine N of C₂H₄NO₂": [2.305], "O": [1.764, 1.779, 1.798]}, "ωB97M-V_chemical_potential_less_that_with_no_outer_waters_kJ_per_mol": -33.6}], "the_first_cluster's_B3LYP-D4_atoms_Å": "W 0.000 0.000 0.000; N -2.637 -2.200 -1.497; C -3.247 -2.102 -0.156; C -2.238 -2.175 0.983; O -1.019 -1.897 0.744; O -2.689 -2.476 2.107; H -2.260 -3.151 -1.682; H -1.826 -1.546 -1.601; H -3.997 -2.894 -0.043; H -3.758 -1.132 -0.077; N 1.705 -1.547 0.110; C 2.507 -1.428 1.337; C 1.691 -0.750 2.424; O 0.634 -0.132 2.016; O 2.040 -0.774 3.609; H 2.294 -1.404 -0.714; H 1.338 -2.511 0.041; H 2.866 -2.402 1.694; H 3.385 -0.789 1.153; O 1.164 1.278 -0.352; O -1.483 0.849 0.492; O -0.346 -0.619 -1.652; H -3.341 -1.931 -2.211; O -4.643 -0.704 -2.840; H -4.596 -0.518 -3.790; H -4.206 0.071 -2.406; O -2.393 0.374 3.118; H -2.675 -0.551 3.006; H -2.061 0.617 2.224; O 0.904 -4.389 2.940; H 0.861 -5.268 3.344; H 0.225 -3.849 3.426; O -0.390 -0.328 5.008; H -1.010 0.029 4.333; H 0.486 -0.343 4.566; O -0.948 -4.479 -1.785; H -0.325 -3.931 -2.328; H -1.084 -5.297 -2.286; O 0.730 -2.693 -3.009; H 0.568 -2.540 -3.952; H 0.361 -1.894 -2.552; O -1.105 1.266 -3.448; H -0.765 0.513 -2.903; H -1.130 0.951 -4.363; O 2.688 0.423 -2.609; H 2.199 0.786 -1.841; H 2.178 -0.364 -2.852; O 0.295 3.320 -2.112; H -0.197 2.714 -2.704; H 0.653 2.712 -1.434; O -1.014 -2.956 4.209; H -1.611 -2.749 3.449; H -0.761 -2.075 4.568; O -3.260 1.373 -1.658; H -2.734 1.152 -0.858; H -2.581 1.445 -2.364; O 1.099 -4.403 0.186; H 0.877 -4.440 1.144; H 0.271 -4.539 -0.317"}], "run_times": ["a search by a learned potential (OrbMol-v2, with a cheap continuum), with single points and forces by B3LYP-D4 in C-PCM water in PySCF, 3 runs (29 to 30 atoms): 1,135 to 1,348 s each on 16 vCPUs (AMD EPYC).", "relaxation of the likeliest forms by B3LYP-D4 in C-PCM water, in PySCF, 5 runs (26 to 27 atoms): 302 to 1,268 s each on 16 vCPUs (AMD EPYC, Intel Xeon).", "a search by a learned potential (OrbMol-v2, with a cheap continuum), with single points by B3LYP-D4 in C-PCM water in PySCF (3 atoms): 18 s on 8 vCPUs (AMD EPYC).", "relaxation of the likeliest forms by B3LYP-D4 in C-PCM water, in PySCF (3 atoms): 17 s on 4 vCPUs (AMD EPYC).", "vibrations by B3LYP-D4 in C-PCM water, in PySCF (3 atoms): 5 s on 4 vCPUs (AMD EPYC).", "def2-TZVPD single points in PySCF, in four functionals in SMD water, and in ωB97M-V also in C-PCM and a vacuum, 2 runs (3 to 21 atoms): 11 to 871 s each on 4 vCPUs (AMD EPYC).", "def2-TZVPD single points in PySCF, in four functionals in SMD water, and in ωB97M-V also in C-PCM and a vacuum, 9 runs (23 to 27 atoms): 538 to 1,028 s each on 8 vCPUs (AMD EPYC).", "vibrations by B3LYP-D4 in C-PCM water, in PySCF, 6 runs (21 to 27 atoms): 577 to 1,178 s each on 16 vCPUs (AMD EPYC, Intel Xeon).", "a search for forms with more bound waters by a learned potential (OrbMol-v2, with a cheap continuum), with single points by B3LYP-D4 in C-PCM water in PySCF, 2 runs (27 to 29 atoms): 103 to 107 s each on 8 vCPUs (AMD EPYC).", "a search of outer waters by a learned potential (OrbMol-v2, with a cheap continuum), 3 runs (59 to 62 atoms): 908 to 1,736 s each on 32 vCPUs (AMD EPYC, Intel Xeon).", "relaxation with outer waters by B3LYP-D4 in C-PCM water, in PySCF, 6 runs (59 to 62 atoms): 925 to 1,606 s each on 32 vCPUs (AMD EPYC).", "a search of outer waters by a learned potential (OrbMol-v2, with a cheap continuum), with a closed-shell stand-in for the centre, 3 runs (59 to 62 atoms): 1,482 to 1,875 s each on 32 vCPUs (AMD EPYC).", "vibrations with outer waters by B3LYP-D4 in C-PCM water, in PySCF, 6 runs (59 to 60 atoms): 2,220 to 3,129 s each on 32 vCPUs (AMD EPYC, Intel Xeon).", "def2-TZVPD single points in PySCF, in three functionals in SMD water, 3 runs (59 to 62 atoms): 1,300 to 1,513 s each on 32 vCPUs (AMD EPYC, Intel Xeon).", "a search by a learned potential (OrbMol-v2, with a cheap continuum), with single points by B3LYP-D4 in C-PCM water in PySCF (29 atoms): 614 s on 16 vCPUs (AMD EPYC).", "a search by a learned potential (OrbMol-v2, with a cheap continuum and a closed-shell stand-in for the centre), with single points and forces by B3LYP-D4 in C-PCM water in PySCF (29 atoms): 1,205 s on 16 vCPUs (AMD EPYC)."]}